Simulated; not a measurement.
{"formula": "C7H2ClF3O2", "space_group": "P2_1/c", "property": "Bader charges", "method": {"name": "r²SCAN+rVV10, with Bader's analysis of the density", "program": "our DFT code", "known_error": "In our tests on over 100 crystals, our DFT code's and VASP's mean charges of an element differed by 0.01 e in the median, and by about 0.3 e at most, in perchlorates, where our DFT code's match a calculation with all the electrons."}, "notes": ["Sites are numbered by element in the order of the structure's list, and are given only where an element's atoms differ by 0.05 e or more.", "A Bader charge is not an oxidation state: in a salt it's usually smaller, and in an alloy it also counts how the atoms share the space.", "Our own script averages the atoms' charges, and gives any maximum of the density on a bond between two like atoms of a non-metal or metalloid to those atoms.", "The remaining notes are on the crystal's structure and ground state.", "In a crystal of molecules, the gap in r²SCAN+rVV10 was typically 35 to 45% narrower than by G₀W₀ in our tests."], "structure": {"cell": {"a": 4.306, "b": 13.509, "c": 12.211, "beta": 106}, "sites": [["C", "4e", 0.0848, 0.2349, 0.271], ["C", "4e", 0.1415, 0.1379, 0.2438], ["C", "4e", 0.168, 0.1874, 0.7126], ["C", "4e", 0.2845, 0.1181, 0.1572], ["C", "4e", 0.3151, 0.2049, 0.6255], ["C", "4e", 0.372, 0.1976, 0.099], ["C", "4e", 0.3987, 0.1167, 0.5673], ["H", "4e", 0.1198, 0.112, 0.7329], ["H", "4e", 0.3815, 0.5666, 0.0354], ["O", "4e", 0.31, 0.0342, 0.5885], ["O", "4e", 0.4287, 0.6328, 0.0041], ["Cl", "4e", 0.3463, -0.0014, 0.1228], ["F", "4e", 0.0527, 0.0644, 0.3003], ["F", "4e", 0.0588, 0.7504, 0.6462], ["F", "4e", 0.5117, 0.1765, 0.0173]], "relaxed_in": "r²SCAN+rVV10", "starting_structure": "a measured one from the Crystallography Open Database"}, "values": {"mean_charges_e": {"C": 0.54, "H": 0.4, "O": -1.22, "Cl": -0.15, "F": -0.67}, "charges_of_unlike_sites_e": {"C1": 0.58, "C2": 0.64, "C3": 0.05, "C4": 0.17, "C5": 0.06, "C6": 0.61, "C7": 1.7, "H1": 0.14, "H2": 0.66}, "mean_basin_volumes_Å3": {"C": 8.3, "H": 3.5, "O": 15.6, "Cl": 29.2, "F": 14.9}}, "ground_state": {"method": "r²SCAN+rVV10", "program": "our DFT code", "energy_above_hull_meV_per_atom": 233, "magnetic_order": "none"}, "notes_on_the_results": {"notes": ["The remaining notes are on the crystal's structure and ground state.", "Its volume ends 9% smaller than in the measured structure from which it began. The calculation leaves out thermal and zero-point expansion."]}, "run_times": {"this_property": ["Our DFT code, r²SCAN+rVV10 single point with Bader charges (60 atoms, 56 k-points): 48 s on 16 vCPUs (Intel Xeon)."]}}